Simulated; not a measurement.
{"formula": "Ti3CuGa2", "space_group": "P4/mmm", "property": "Bader charges", "method": {"name": "r²SCAN, with Bader's analysis of the density", "program": "our DFT code", "known_error": "In our tests on over 100 crystals, our DFT code's and VASP's mean charges of an element differed by 0.01 e in the median, and by about 0.3 e at most, in perchlorates, where our DFT code's match a calculation with all the electrons."}, "notes": ["Sites are numbered by element in the order of the structure's list, and are given only where an element's atoms differ by 0.05 e or more.", "A Bader charge is not an oxidation state: in a salt it's usually smaller, and in an alloy it also counts how the atoms share the space.", "Our own script averages the atoms' charges, and gives any maximum of the density on a bond between two like atoms of a non-metal or metalloid to those atoms.", "Electrons between the atoms, as in an electride, count as an atom's unless the density has a maximum there.", "The remaining notes are on the crystal's structure and ground state.", "r²SCAN can give a metal moments that are too large, or that the real one lacks, and can choose the wrong order."], "caution": "The crystal's structure or ground state is in some doubt; see the notes after the results.", "structure": {"cell": {"a": 2.787, "c": 11.629}, "sites": [["Ti", "1a", 0, 0, 0], ["Ti", "2g", 0, 0, 0.342], ["Cu", "1d", 0.5, 0.5, 0.5], ["Ga", "2h", 0.5, 0.5, 0.1703]], "relaxed_in": "r²SCAN", "starting_structure": "a calculated one from the Alexandria database"}, "values": {"mean_charges_e": {"Ti": 1.03, "Cu": -1.13, "Ga": -0.98}, "charges_of_unlike_sites_e": {"Ti1": 0.95, "Ti2": 1.07}, "mean_basin_volumes_Å3": {"Ti": 11.6, "Cu": 17.3, "Ga": 19.0}}, "ground_state": {"method": "r²SCAN", "program": "our DFT code", "energy_above_hull_meV_per_atom": 48, "magnetic_order": "antiferromagnetic", "kind_of_order_is_decided_in_this_method": false}, "notes_on_the_results": {"notes": ["The remaining notes are on the crystal's structure and ground state.", "Another structure of this formula, one from Alexandria in space group Cmmm, lies 25 meV per atom below the crystal.", "The magnetic order is undecided, since the lowest states are too close to rank with confidence.", "In its magnetic order, a distortion strains the crystal by up to 0.5% and shifts atoms by up to 0.02 Å, which is averaged out in the structure that is given."]}, "run_times": {"this_property": ["Our DFT code, r²SCAN single point with Bader charges (24 atoms, 512 k-points, spin-polarised): 3.0 min on 16 vCPUs (AMD EPYC)."]}}